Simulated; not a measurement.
{"material": "amorphous SiO₂/largely crystalline HfO₂ with an oxide layer of 75% P and 25% Ba", "family": "dipole layers between amorphous silica and largely crystalline hafnia", "design": {"dopant": "P", "codopant": "Ba", "share": 25}, "added_cations_1e14_per_cm2": {"Ba": 1.81, "P": 5.44}, "method": "Learned potentials made this structure. NEP89 quenched the two films, and PET-MAD relaxed them, and then, with every mass set to 25 u, melted the middle of the stack at 5000 K, held it at 3200 K for 4.5 ps, cooled it to 1400 K in 9 ps and then to 100 K, and relaxed it. r²SCAN at 500 eV (PAW, Γ point, dipole correction) then relaxed it for up to 12 steps, towards 0.12 eV/Å. Atoms tagged 0 stayed where the potentials put them, and those tagged 2 moved as one body. The undoped stacks' and crystalline oxides' values were calculated beforehand in the DFT code, with the same PAW files. A threshold shift is the vacuum step of a blank, which is the same stack with a layer of HfO₂, less this stack's. In trials with P alone, no chain of bonds joined the silica to the hafnia in 3 of 16 cells. The shift of such a cell is that of two separate faces with the oxide between them, and not of a bonded gate stack.", "check_against_measurements": "This method missed its check: for six elements, differences between mean shifts were 0.32 V off, where 0.25 was allowed and predicting no change gives 0.44. That supports a large change's direction, and not its size. The other quantities are unchecked. No measured shift was compared for Ba. No measured shift was compared for P.", "limits": "There is no silicon channel, gate metal or fixed charge, and the layer was put at the interface by hand. The potentials have no explicit long-range electrostatics. PET-MAD's energies favour large dipoles more than r²SCAN's do, so it probably exaggerates differences between layers. The slab's free faces can set its gap. The melt's height is fixed by an assumed volume for each oxide, which the added thickness mostly repeats.", "note": "This is one small glass. Its step scatters from glass to glass by 0.6 to 1.2 V, depending on the layer, so only the mean of many is a prediction. A state's shares are as the DFT code divides it among the atoms, and another division would give other shares.", "zero_of_the_shifts": "The blank only adds HfO₂ to HfO₂, which should shift nothing, yet its vacuum step lies 0.26 ± 0.05 V from that of the stack with no layer, for an unknown cause. So the zero of these shifts is unsure by about that much, and those from the blank were mostly more negative than the measured ones.", "threshold_shift_of_all_cells_V": {"mean": -0.817, "standard_error": 0.097, "cells": 127, "mean_from_the_stack_with_no_layer": -0.553}, "r2SCAN": {"vacuum_step_hafnia_less_silica_eV": 1.124, "slab_gap_eV": 2.674, "highest_filled_state_shares": {"Si": 0.0, "O": 0.95, "Hf": 0.05, "P": 0.0, "Ba": 0.0}, "lowest_empty_state_shares": {"Si": 0.36, "O": 0.63, "Hf": 0.0, "P": 0.0, "Ba": 0.01}, "threshold_shift_V": -2.751, "largest_force_left_eV_per_angstrom": 0.042, "dopants": {"Ba": {"effective_coordination_number": 4.8, "oxygen_bond_angstrom": 2.639, "share_of_its_oxygens_on_Si": 0.11, "share_of_its_oxygens_on_Hf": 0.11}, "P": {"effective_coordination_number": 3.86, "oxygen_bond_angstrom": 1.537, "share_of_its_oxygens_on_Si": 0.18, "share_of_its_oxygens_on_Hf": 0.45}}, "Si_O_Si_bridges": 44, "oxygens_on_one_Si": 8, "O_O_bonds": 0}, "structure_from_the_learned_potentials": {"cell_angstrom": [10.5, 10.5, 30.0], "elements": "Si Si O O Si O O Si O Si Si Si O O O O Si Si O O O O Si O O O O O Si O Si O O O O O Si O Si O Si O O O O O O O O O Si O Si Si Si Si O Si O O O O O Si Si O O O O O O Si O O O O O O Hf O O O O O Hf O O Hf O Hf O O Hf O O O Hf Hf O Hf Hf O O Hf O O O O Hf Hf O Hf Hf Hf O O O O Hf O O O O O O O Hf O Hf Hf O O Hf O O O O Hf Hf Hf O Hf O O P P O O Ba O O O P O P O O O O Ba O P O O O P O O O", "tags": "1001111011100101110100101010010110101001110001111110100011100001001110101122122121122222211111211212222112122221212111122211111121222121212111221111111111111111111111111", "positions_angstrom": [[8.81, 3.953, 11.852], [10.06, 7.42, 6.172], [2.42, 7.739, 7.31], [3.462, 7.641, 9.389], [9.357, 0.3, 15.557], [0.59, 3.398, 9.312], [6.526, 5.642, 10.049], [6.4, 3.985, 6.718], [5.091, 9.341, 10.16], [2.678, 1.846, 11.49], [6.347, 3.442, 13.42], [7.18, 6.887, 5.865], [9.618, 8.591, 7.223], [4.227, 1.603, 11.279], [2.889, 2.609, 8.234], [0.827, 9.363, 9.727], [0.882, 3.879, 10.813], [7.806, 4.919, 9.362], [6.654, 5.325, 5.775], [10.418, 7.716, 11.346], [2.307, 5.9, 5.514], [6.117, 7.909, 5.135], [5.217, 5.262, 10.917], [0.992, 3.598, 6.708], [4.265, 4.43, 9.86], [8.722, 7.001, 5.306], [2.14, 1.372, 12.975], [6.251, 1.048, 8.282], [8.091, 9.01, 7.588], [5.526, 4.417, 12.32], [3.432, 8.661, 8.16], [1.923, 0.975, 10.404], [2.309, 3.4, 11.411], [0.709, 1.144, 8.155], [8.175, 3.688, 10.368], [4.889, 4.062, 7.287], [9.92, 6.268, 10.844], [2.571, 5.163, 7.988], [4.986, 8.916, 5.76], [2.691, 8.585, 11.549], [1.554, 0.142, 9.069], [8.546, 9.653, 14.877], [0.806, 8.001, 5.267], [0.138, 6.085, 6.932], [6.625, 2.439, 6.137], [5.855, 1.901, 13.245], [6.565, 0.608, 11.014], [9.018, 5.568, 11.994], [10.274, 3.254, 11.82], [9.043, 6.028, 9.468], [4.09, 8.114, 10.765], [2.778, 10.134, 8.153], [1.09, 8.809, 11.227], [1.266, 2.675, 8.043], [3.678, 4.028, 8.354], [6.469, 0.862, 6.657], [4.677, 6.75, 11.436], [5.402, 0.892, 12.122], [7.91, 3.381, 13.016], [7.447, 4.266, 7.917], [7.717, 10.283, 6.601], [4.834, 8.659, 7.366], [3.55, 8.438, 5.073], [6.341, 10.376, 9.559], [1.484, 5.181, 6.763], [7.299, 7.582, 7.351], [0.846, 5.482, 10.768], [7.618, 9.472, 9.097], [6.066, 1.301, 17.497], [5.354, 0.035, 5.732], [4.682, 10.129, 12.943], [2.321, 7.546, 5.695], [2.641, 4.383, 21.26], [7.912, 0.672, 21.243], [3.716, 4.367, 24.876], [6.162, 7.862, 24.924], [5.842, 2.45, 20.209], [6.481, 6.11, 23.111], [7.598, 0.862, 23.391], [0.393, 8.04, 18.096], [3.76, 6.107, 22.915], [0.213, 10.4, 19.872], [1.637, 7.192, 16.119], [9.015, 9.609, 22.914], [7.599, 4.361, 23.397], [8.969, 7.862, 24.872], [3.715, 0.863, 24.867], [2.35, 7.859, 23.393], [6.157, 0.857, 24.916], [7.142, 2.854, 16.602], [3.057, 0.916, 21.181], [2.533, 0.904, 17.353], [9.231, 9.41, 20.812], [4.905, 6.14, 16.398], [8.963, 0.864, 24.868], [10.261, 7.732, 20.843], [9.961, 4.066, 18.541], [10.263, 6.11, 24.5], [2.522, 7.847, 21.26], [2.35, 4.361, 23.398], [5.015, 9.608, 24.495], [6.48, 2.612, 23.109], [1.235, 9.61, 23.113], [6.798, 4.35, 19.733], [0.847, 2.613, 18.022], [6.16, 4.357, 24.927], [8.051, 2.806, 18.673], [9.009, 2.615, 22.915], [5.012, 6.108, 24.503], [2.347, 0.862, 23.396], [3.76, 2.618, 22.917], [9.373, 5.984, 20.874], [7.601, 7.859, 23.397], [3.897, 2.813, 20.8], [1.231, 6.109, 23.106], [7.982, 9.65, 19.136], [7.693, 7.85, 21.09], [3.762, 5.773, 18.642], [7.102, 1.05, 19.505], [8.967, 4.367, 24.873], [3.763, 9.607, 22.911], [1.23, 2.61, 23.106], [6.182, 3.661, 14.998], [4.914, 7.829, 20.619], [0.042, 4.496, 20.33], [5.699, 4.195, 17.798], [3.632, 9.482, 20.754], [0.095, 4.9, 14.863], [10.262, 9.609, 24.502], [3.617, 6.109, 20.745], [0.912, 7.858, 24.923], [0.906, 0.862, 24.925], [5.012, 2.61, 24.502], [6.175, 6.352, 18.664], [0.91, 4.358, 24.923], [7.822, 4.552, 21.358], [3.719, 7.861, 24.865], [4.599, 10.366, 17.625], [10.261, 2.61, 24.5], [6.453, 8.282, 19.447], [5.098, 4.743, 20.75], [1.052, 9.968, 18.226], [6.486, 9.608, 23.103], [9.009, 6.112, 22.915], [4.011, 9.521, 14.26], [0.545, 6.894, 17.098], [8.141, 5.758, 14.646], [10.267, 10.482, 16.842], [2.808, 5.301, 14.973], [5.705, 8.785, 17.551], [2.394, 9.789, 14.215], [0.666, 9.894, 12.408], [2.342, 2.449, 17.647], [0.695, 5.537, 17.807], [1.31, 0.201, 13.55], [3.201, 2.699, 18.911], [5.4, 10.237, 19.682], [9.619, 6.728, 16.354], [8.472, 1.647, 15.819], [6.893, 7.864, 15.331], [0.25, 0.716, 14.461], [5.048, 5.641, 17.796], [8.51, 5.472, 19.093], [8.806, 4.313, 16.588], [3.036, 9.462, 18.789], [9.31, 5.348, 15.479], [2.784, 3.267, 16.478], [4.24, 8.063, 14.23], [4.482, 10.287, 15.473]]}, "structure_after_r2SCAN": {"cell_angstrom": [10.5, 10.5, 30.0], "elements": "Si Si O O Si O O Si O Si Si Si O O O O Si Si O O O O Si O O O O O Si O Si O O O O O Si O Si O Si O O O O O O O O O Si O Si Si Si Si O Si O O O O O Si Si O O O O O O Si O O O O O O Hf O O O O O Hf O O Hf O Hf O O Hf O O O Hf Hf O Hf Hf O O Hf O O O O Hf Hf O Hf Hf Hf O O O O Hf O O O O O O O Hf O Hf Hf O O Hf O O O O Hf Hf Hf O Hf O O P P O O Ba O O O P O P O O O O Ba O P O O O P O O O", "tags": "1001111011100101110100101010010110101001110001111110100011100001001110101122122121122222211111211212222112122221212111122211111121222121212111221111111111111111111111111", "positions_angstrom": [[8.875, 4.039, 11.823], [10.06, 7.42, 6.172], [2.42, 7.739, 7.31], [3.462, 7.67, 9.4], [9.566, 0.678, 15.493], [0.579, 3.428, 9.28], [6.548, 5.719, 9.974], [6.4, 3.985, 6.718], [5.108, 9.378, 10.134], [2.8, 1.971, 11.379], [6.418, 3.574, 13.382], [7.18, 6.887, 5.865], [9.618, 8.591, 7.223], [4.359, 1.78, 11.162], [2.889, 2.609, 8.234], [0.84, 9.431, 9.768], [0.918, 3.971, 10.755], [7.84, 4.982, 9.337], [6.654, 5.325, 5.775], [10.458, 7.793, 11.366], [2.307, 5.9, 5.514], [6.117, 7.909, 5.135], [5.259, 5.326, 10.865], [0.992, 3.598, 6.708], [4.305, 4.485, 9.813], [8.722, 7.001, 5.306], [2.311, 1.51, 12.866], [6.251, 1.048, 8.282], [8.091, 9.01, 7.588], [5.598, 4.492, 12.24], [3.432, 8.661, 8.16], [2.043, 1.031, 10.353], [2.375, 3.505, 11.256], [0.709, 1.144, 8.155], [8.229, 3.764, 10.34], [4.889, 4.062, 7.287], [9.956, 6.367, 10.795], [2.571, 5.163, 7.988], [4.986, 8.916, 5.76], [2.727, 8.64, 11.555], [1.58, 0.172, 9.078], [8.796, 9.988, 14.837], [0.806, 8.001, 5.267], [0.138, 6.085, 6.932], [6.625, 2.439, 6.137], [5.92, 2.033, 13.21], [6.629, 0.648, 10.989], [9.06, 5.651, 11.923], [10.348, 3.359, 11.796], [9.062, 6.117, 9.418], [4.11, 8.163, 10.766], [2.778, 10.134, 8.153], [1.125, 8.896, 11.275], [1.266, 2.675, 8.043], [3.678, 4.028, 8.354], [6.469, 0.862, 6.657], [4.714, 6.801, 11.406], [5.475, 1.042, 12.074], [7.976, 3.468, 12.974], [7.447, 4.266, 7.917], [7.717, 10.283, 6.601], [4.834, 8.659, 7.366], [3.55, 8.438, 5.073], [6.362, 10.393, 9.566], [1.484, 5.181, 6.763], [7.299, 7.582, 7.351], [0.874, 5.573, 10.667], [7.633, 9.48, 9.089], [6.367, 1.681, 17.381], [5.354, 0.035, 5.732], [4.706, 10.302, 12.845], [2.321, 7.546, 5.695], [3.04, 4.771, 21.112], [8.306, 1.089, 21.095], [4.168, 4.773, 24.742], [6.613, 8.267, 24.79], [6.215, 2.853, 20.089], [6.933, 6.515, 22.978], [8.05, 1.268, 23.257], [0.593, 8.435, 17.85], [4.212, 6.512, 22.781], [0.571, 10.825, 19.707], [1.732, 7.714, 15.766], [9.467, 10.015, 22.781], [8.05, 4.766, 23.264], [9.421, 8.268, 24.738], [4.167, 1.268, 24.733], [2.801, 8.264, 23.259], [6.608, 1.263, 24.782], [7.394, 3.23, 16.516], [3.44, 1.317, 21.065], [2.788, 1.268, 17.163], [9.602, 9.831, 20.672], [5.193, 6.511, 16.279], [9.414, 1.27, 24.734], [10.66, 8.176, 20.645], [10.301, 4.517, 18.354], [10.715, 6.515, 24.366], [2.915, 8.247, 21.13], [2.802, 4.767, 23.264], [5.466, 10.013, 24.361], [6.932, 3.018, 22.975], [1.687, 10.016, 22.979], [7.175, 4.749, 19.624], [1.212, 3.072, 17.886], [6.612, 4.762, 24.793], [8.398, 3.207, 18.514], [9.46, 3.021, 22.781], [5.464, 6.514, 24.369], [2.798, 1.267, 23.262], [4.211, 3.023, 22.783], [9.75, 6.446, 20.715], [8.053, 8.265, 23.263], [4.271, 3.2, 20.673], [1.682, 6.515, 22.972], [8.332, 10.063, 18.996], [8.098, 8.245, 20.933], [4.105, 6.16, 18.53], [7.462, 1.45, 19.384], [9.419, 4.773, 24.739], [4.214, 10.013, 22.777], [1.681, 3.016, 22.972], [6.278, 3.897, 14.925], [5.295, 8.231, 20.477], [0.474, 5.036, 20.074], [6.034, 4.593, 17.688], [4.004, 9.885, 20.64], [0.235, 5.32, 14.583], [10.714, 10.015, 24.368], [4.0, 6.511, 20.644], [1.363, 8.263, 24.789], [1.357, 1.267, 24.791], [5.463, 3.016, 24.368], [6.521, 6.768, 18.494], [1.362, 4.763, 24.789], [8.245, 4.959, 21.205], [4.17, 8.266, 24.732], [4.899, 10.749, 17.545], [10.712, 3.016, 24.366], [6.819, 8.679, 19.312], [5.489, 5.157, 20.611], [1.352, 10.338, 18.066], [6.937, 10.014, 22.97], [9.46, 6.518, 22.781], [4.122, 9.706, 14.212], [0.713, 7.338, 16.798], [8.248, 6.071, 14.486], [10.489, 10.951, 16.782], [3.006, 5.705, 14.967], [6.013, 9.186, 17.436], [2.512, 10.007, 14.214], [0.766, 10.032, 12.418], [2.685, 2.81, 17.51], [0.979, 5.953, 17.421], [1.451, 0.396, 13.505], [3.591, 2.972, 18.755], [5.752, 10.633, 19.556], [9.764, 7.127, 16.119], [8.683, 2.032, 15.647], [7.111, 8.224, 15.257], [0.429, 1.037, 14.365], [5.379, 6.031, 17.681], [8.86, 5.905, 18.927], [9.06, 4.698, 16.41], [3.346, 9.868, 18.676], [9.47, 5.719, 15.269], [3.161, 3.621, 16.347], [4.336, 8.25, 14.138], [4.668, 10.476, 15.378]]}, "run_times": ["melt and quench of 2 cells with the learned potential PET-MAD, 64 runs (169 atoms): 2,009 to 7,471 s each on 4 vCPUs (AMD EPYC, Intel Xeon).", "r²SCAN relaxation, 128 runs (169 atoms): 152 to 1,384 s each on 16 vCPUs (AMD EPYC, Intel Xeon).", "HSE06 single point, 4 runs (169 atoms): 619 to 763 s each on 16 vCPUs (AMD EPYC)."]}